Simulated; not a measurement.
{"formula": "InV2O6", "space_group": "P-1", "property": "electronic permittivity and Born charges", "method": {"name": "HSE06 perturbation theory, with the ions held, on the structure from r²SCAN+U (U = 1 eV on V), in its magnetic order", "program": "dft", "known_error": "In our tests of HSE06 on 15 magnetic insulators, beside four in which it gave no value or didn't finish, the electronic permittivity was typically 6% from the measured one, and no crystal's mean error was much over 10%, except in two compounds of Eu, whose values were 20 and 51% too high."}, "notes": ["The indices and the reflectance, at normal incidence, hold well below the gap and above the vibrations, and the polarisability is by Clausius and Mossotti's relation. A single permittivity is a mean over directions, and the single index and the reflectance follow from the mean electronic permittivity. The principal indices are listed lowest first, and the birefringence is their spread.", "Tensors have x along a and y in the plane of a and b, and a Born tensor is that of the atom at its site's listed position, with a row for each direction of the field. An element's sites are numbered in the structure's order.", "The structure's stability wasn't tested in HSE06.", "The remaining notes are on the crystal's structure and ground state.", "r²SCAN+U can choose the wrong magnetic order, or give one to a crystal that really has none.", "A U can give moments to a compound with one d electron that really has none, as it does the metal SrVO₃, and VO₂, whose ions really pair.", "With a U, an order of the d orbitals can distort a crystal far more than it really does."], "caution": "Some of these results are doubtful; see the notes after them.", "structure": {"cell": {"a": 5.045, "b": 6.643, "c": 7.137, "alpha": 105.61, "beta": 110.63, "gamma": 99.75}, "sites": [["In", "1a", 0, 0, 0], ["In", "1b", 0, 0, 0.5], ["V", "2i", 0.2652, 0.6351, 0.2247], ["V", "2i", 0.2727, 0.6261, 0.7238], ["O", "2i", 0.1616, 0.5759, 0.426], ["O", "2i", 0.1704, 0.5758, 0.9441], ["O", "2i", 0.1771, 0.8845, 0.7637], ["O", "2i", 0.2101, 0.89, 0.275], ["O", "2i", 0.3481, 0.2989, 0.1612], ["O", "2i", 0.3545, 0.3047, 0.6649]], "relaxed_in": "r²SCAN+U (U = 1 eV on V)", "starting_structure": "a calculated one from the Alexandria database"}, "values": {"electronic_permittivity": 5.36, "refractive_index": 2.31, "principal_refractive_indices": [2.137, 2.36, 2.436], "birefringence": 0.299, "reflectance_below_the_gap": 0.157, "electronic_polarisability_Å3_per_formula_unit": 14.6, "electronic_permittivity_tensor": [[5.54, -0.18, -0.21], [-0.18, 4.86, -0.48], [-0.21, -0.48, 5.67]], "born_charges_e": [{"site": "In1", "mean": 3.92, "tensor": [[3.93, 0.73, 0.44], [-0.44, 4.23, -0.36], [-0.09, 0.47, 3.59]]}, {"site": "In2", "mean": 4.07, "tensor": [[4.11, 0.87, 0.44], [-0.68, 4.0, 0.25], [-0.11, 0.58, 4.11]]}, {"site": "V1", "mean": 5.9, "tensor": [[5.99, -0.86, -0.71], [-0.21, 5.0, -0.8], [-0.19, -0.87, 6.71]]}, {"site": "V2", "mean": 5.05, "tensor": [[6.06, -0.76, -0.06], [0.03, 4.13, -0.51], [-0.07, -1.07, 4.96]]}, {"site": "O1", "mean": -2.91, "tensor": [[-2.51, -0.99, 1.13], [-1.24, -1.87, 1.11], [1.27, 1.34, -4.34]]}, {"site": "O2", "mean": -2.68, "tensor": [[-1.86, -0.59, 0.79], [-0.74, -1.43, 0.83], [0.51, 0.77, -4.75]]}, {"site": "O3", "mean": -2.33, "tensor": [[-2.24, 1.09, 0.3], [1.04, -2.97, 0.05], [0.29, 0.15, -1.78]]}, {"site": "O4", "mean": -2.33, "tensor": [[-2.01, 1.32, 0.38], [1.46, -3.41, -0.09], [0.43, -0.22, -1.59]]}, {"site": "O5", "mean": -2.37, "tensor": [[-3.67, -0.05, -1.06], [0.11, -1.87, -0.24], [-0.95, -0.29, -1.58]]}, {"site": "O6", "mean": -2.32, "tensor": [[-3.79, 0.03, -1.21], [0.12, -1.7, -0.29], [-1.2, -0.33, -1.47]]}]}, "ground_state": {"method": "r²SCAN+U", "program": "dft", "energy_above_hull_meV_per_atom": 34, "magnetic_order": "antiferromagnetic", "kind_of_order_is_decided_in_this_method": false}, "notes_on_the_results": {"notes": ["Where the gap without exact exchange is narrow or closed, as it is here, HSE06's electronic permittivity can be far off.", "The remaining notes are on the crystal's structure and ground state.", "The crystal's relaxation began in space group C2/m with 9 atoms in the primitive cell, and didn't keep that symmetry.", "Against the structure on which the magnetic orders were first compared, the lowest one's relaxation shifts atoms by up to 0.09 Å."]}, "run_times": {"this_property": ["HSE06 single point (36 atoms, 24 k-points, spin-polarised): 23 min on 16 vCPUs (AMD EPYC).", "HSE06 DFPT permittivity and Born charges with their ground state (36 atoms, 24 k-points, spin-polarised): 2.0 h on 32 vCPUs (AMD EPYC).", "Together these used 71 vCPU-hours."]}}